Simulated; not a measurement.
{"formula": "V2O3F3", "space_group": "P1", "property": "magnetic ordering temperature, exchange couplings and magnons", "method": {"name": "r²SCAN+U (U = 1 eV on V) fit to collinear orders' energies, with a classical Monte Carlo", "program": "The DFT code and UppASD 6.0.2", "known_error": "On oxides and fluorides with a U it was mostly too low, and came within a quarter of the measured ordering temperature for 7 of 9 in our first test but only 1 of 11 in a second, where it gave 0.1 to 2 times the measured one, and it was far too high for a ferromagnetic iodide."}, "notes": ["The couplings are from the energies of collinear orders, with the relaxed crystal held. 20 runs were made, in cells of up to 32 atoms. The k-meshes have 24 to 60 points.", "The magnons are from linear spin-wave theory without anisotropy.", "The Curie–Weiss temperature is much rougher than an ordering temperature, and can have the wrong sign where couplings compete.", "A coupling's neighbours are the number of such pairs that an atom of its first site has, on average.", "With the same couplings, quantum spins S would have mean-field and Curie–Weiss temperatures (S + 1)/S times as large as these classical ones.", "With a U the couplings and magnons may still be too strong. Classical spins order too low, which can hide that in the temperature.", "An element's sites are numbered as they come in the structure.", "The remaining notes are on the crystal's structure and ground state.", "r²SCAN+U can choose the wrong magnetic order, or give one to a crystal that really has none.", "A U can give moments to a compound with one d electron that really has none, as it does the metal SrVO₃, and VO₂, whose ions really pair."], "caution": "The crystal's structure or ground state is in some doubt; see the notes after the results.", "values": {"neel_temperature_K": 15, "mean_field_temperature_K": 21, "curie_weiss_temperature_K": -15, "model_keeps_the_order": true, "magnon_bandwidth_meV": 13, "fastest_magnon_speed_km_per_s": 5.5, "slowest_magnon_speed_km_per_s": 2.2, "mean_spins_with_what_they_induce_μB": {"V1": 1.0}, "chief_couplings": [{"pair": "V1–V1", "distance_Å": 5.11, "neighbours": 2, "spins": "opposed", "J_meV": -1.29}, {"pair": "V1–V1", "distance_Å": 5.11, "neighbours": 2, "spins": "parallel", "J_meV": 0.23}, {"pair": "V1–V1", "distance_Å": 5.17, "neighbours": 2, "spins": "opposed", "J_meV": 0.04}, {"pair": "V1–V1", "distance_Å": 5.23, "neighbours": 2, "spins": "opposed", "J_meV": -1.11}, {"pair": "V1–V1", "distance_Å": 5.27, "neighbours": 2, "spins": "parallel", "J_meV": 0.22}, {"pair": "V1–V1", "distance_Å": 7.23, "neighbours": 2, "spins": "parallel", "J_meV": -0.07}]}, "structure": {"cell": {"a": 5.11, "b": 5.175, "c": 5.269, "alpha": 60.15, "beta": 88.24, "gamma": 59.7}, "sites": [["V", "1a", 0, 0, 0], ["V", "1a", 0.4961, 0.9881, 0.5217], ["O", "1a", 0.146, 0.0537, 0.2204], ["O", "1a", 0.2335, 0.064, 0.7147], ["O", "1a", 0.7937, 0.9183, 0.7086], ["F", "1a", 0.3146, 0.4781, 0.2035], ["F", "1a", 0.6366, 0.4939, 0.7181], ["F", "1a", 0.7194, 0.8965, 0.2228]], "relaxed_in": "r²SCAN+U (U = 1 eV on V)", "starting_structure": "a calculated one from the Materials Project"}, "ground_state": {"method": "r²SCAN+U", "program": "dft", "energy_above_hull_meV_per_atom": 23, "magnetic_order": "antiferromagnetic"}, "notes_on_the_results": {"notes": ["They are fitted to E = −Σ J e·e over pairs of unit vectors, so a positive J favours parallel spins. There are 7 couplings, out to 7.2 Å, which take in those of longer bonds. Of the couplings, 1 is too small to tell from none, and taken as none. The fit misses the energies by 0.01 meV per spin, where those energies span 5.7 meV per spin.", "All of one atom's couplings add up to: V1 +5.50 meV. In such a sum each counts as positive where it favours this order. In the model, parallel spins lie 4.7 meV per spin above this order, with the structure held.", "In the model this order is stable against every small turn, so no spiral, canting or other order lies lower.", "The remaining notes are on the crystal's structure and ground state.", "Another structure of this formula, one from the Materials Project in space group P1 too but with its atoms arranged differently, lies 11 meV per atom below the crystal."]}, "run_times": {"this_property": ["r²SCAN+U single point, 20 runs (spin-polarised): from 9 s (16 atoms, 60 k-points) to 34 s (32 atoms, 36 k-points) on 16 vCPUs, summing to 5.6 min.", "UppASD, classical Heisenberg Monte Carlo temperature scan with the model's ground state and spin waves (2 spins and 12 couplings per cell, supercells of some thousands of spins): 22 s on 16 vCPUs (AMD EPYC).", "Together these used 95 vCPU-minutes."]}}